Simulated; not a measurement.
{"formula": "SrAu10Sn", "space_group": "Pmmm", "property": "plasma frequency and Fermi velocity", "method": {"name": "r²SCAN", "program": "The DFT code and BoltzTraP2 26.3.1", "known_error": "In our tests on 28 metals, its plasma frequencies missed the measured ones by 13% in the median and were mostly too high, most of all in the magnets Fe and FeSn, at 1.7 and 2.6 times the measured."}, "notes": ["BoltzTraP2 interpolated the bands from 2436 irreducible k-points. The sums over the Fermi surface are at 300 K, without spin–orbit coupling. The plasma frequency is Drude's, unscreened. All electrons are taken to have one mean free path λ, which isn't calculated. Correlations that make electrons heavier are left out."], "values": {"plasma_frequency_eV": 4.68, "rms_fermi_velocity_1e5_m_per_s": 6.92, "resistivity_times_mean_free_path_1e-16_ohm_m2": 16.5, "lowest_plasma_frequency_eV": 4.19, "highest_plasma_frequency_eV": 5.32, "resistivity_times_mean_free_path_along_best_axis_1e-16_ohm_m2": 13.8, "resistivity_times_mean_free_path_along_worst_axis_1e-16_ohm_m2": 19.2}, "structure": {"cell": {"a": 4.64, "b": 5.63, "c": 9.643}, "sites": [["Sr", "1a", 0, 0, 0], ["Au", "1d", 0.5, 0, 0.5], ["Au", "1f", 0.5, 0.5, 0], ["Au", "2q", 0, 0, 0.3405], ["Au", "2r", 0, 0.5, 0.185], ["Au", "4v", 0.5, 0.2445, 0.2441], ["Sn", "1g", 0, 0.5, 0.5]], "relaxed_in": "r²SCAN", "starting_structure": "a calculated one from the Alexandria database"}, "ground_state": {"method": "r²SCAN", "program": "dft", "energy_above_hull_meV_per_atom": 60, "magnetic_order": "none"}, "notes_on_the_results": {"notes": ["The plasma frequency is 5.32 eV along a, 4.46 along b and 4.19 along c, with a root mean square of 4.68. On their own k-mesh, these sums have 0.37 states per eV and atom at the Fermi level.", "The resistivity times λ is 13.8 × 10⁻¹⁶ Ω m² along a, 17.6 along b and 19.2 along c, with a harmonic mean of 16.5."]}, "run_times": {"this_property": ["r²SCAN single point with band energies, 13 runs (12 atoms, 180 k-points): from 7 s (bands at 60 k-points) to 62 s (bands at 320 k-points) on 16 vCPUs, summing to 5.9 min.", "BoltzTraP2, band interpolation and Boltzmann transport, 5 runs (12 atoms): from 5 s (5 bands, 60 irreducible k-points) to 48 s (7 bands, 2,436 irreducible k-points) on 4 vCPUs (Intel Xeon), summing to 79 s.", "Together these used 1.7 vCPU-hours."]}}